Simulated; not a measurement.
{"formula": "P2O5", "space_group": "Fdd2", "property": "Seebeck coefficient against doping and temperature", "of": {"carriers": "holes"}, "method": {"name": "Boltzmann equation at a constant relaxation time, on HSE06's bands with spin–orbit coupling, as our own script fitted them to its levels and r²SCAN's", "program": "The DFT code and BoltzTraP2 26.3.1", "known_error": "In our only tests with gaps over 1 eV in r²SCAN, on three oxides and TiCoSb, whose gaps reach 2.2 eV, it fell short of all 14 measured coefficients, typically by a third. Our checks add no k-points between the lines that a note describes, so a value can occasionally be off by several times what they show, above all where many bands cross near an edge, as in a supercell."}, "notes": ["Each mass is that of one parabolic band with as many holes and the same conductivity or Seebeck coefficient.", "The values without an axis are for grains of all orientations side by side.", "While one sign of carrier conducts, the coefficient depends on how the relaxation time changes with energy, and not on its length. The second set of values has scattering in proportion to the density of states, which in doped crystals missed measurements by more, nearly always falling short, and sometimes had the wrong sign.", "Doping only moves the Fermi level in the static crystal's bands, which is crude at 10²¹ per cm³. Phonon drag and polarons are left out, and whether the crystal can be so doped or so heated isn't calculated.", "The remaining notes are on the crystal's structure and ground state.", "A real form can lie above another if it is made at high pressure or temperature. DFT can also misrank two forms, as r²SCAN puts rutile above anatase, and hcp Co above bcc.", "The gap in r²SCAN is typically 20 to 30% too narrow, by our tests."], "caution": "Some of these results are doubtful; see the notes after them.", "values": {"net_doping_per_cm3": [1e+18, 1e+19, 1e+20, 1e+21], "seebeck_coefficient_microvolt_per_K": {"300 K": [767, 569, 372, 189], "600 K": [862, 664, 466, 270], "900 K": [912, 714, 515, 318]}, "seebeck_coefficient_with_scattering_by_density_of_states_microvolt_per_K": {"300 K": [681, 482, 286, 106], "600 K": [794, 596, 398, 205], "900 K": [861, 663, 465, 270]}, "seebeck_coefficient_by_axis_microvolt_per_K": {"a": {"300 K": [782, 584, 390, 219], "600 K": [907, 709, 511, 317], "900 K": [963, 765, 566, 370]}, "b": {"300 K": [787, 588, 392, 212], "600 K": [877, 678, 480, 284], "900 K": [911, 713, 515, 316]}, "c": {"300 K": [754, 556, 359, 170], "600 K": [837, 639, 441, 244], "900 K": [888, 689, 491, 294]}}, "conductivity_over_relaxation_time_1e18_per_ohm_m_s": {"300 K": [0.0031, 0.031, 0.31, 2.7], "600 K": [0.0017, 0.017, 0.17, 1.6], "900 K": [0.0012, 0.012, 0.12, 1.1]}, "conductivity_over_relaxation_time_by_axis_1e18_per_ohm_m_s": {"a": {"300 K": [0.0012, 0.012, 0.12, 1.1], "600 K": [0.00085, 0.0085, 0.085, 0.83], "900 K": [0.00076, 0.0076, 0.076, 0.75]}, "b": {"300 K": [0.0026, 0.026, 0.26, 2.3], "600 K": [0.0017, 0.017, 0.16, 1.6], "900 K": [0.0012, 0.012, 0.12, 1.2]}, "c": {"300 K": [0.0055, 0.055, 0.54, 4.6], "600 K": [0.0025, 0.025, 0.25, 2.3], "900 K": [0.0016, 0.016, 0.16, 1.5]}}, "fermi_level_below_the_valence_band_top_eV": {"300 K": [-0.17, -0.11, -0.05, 0.02], "600 K": [-0.41, -0.29, -0.17, -0.05], "900 K": [-0.67, -0.49, -0.32, -0.13]}, "conductivity_mass_in_electron_masses": {"300 K": [9.1, 9.1, 9.2, 11], "600 K": [17, 17, 17, 18], "900 K": [24, 24, 24, 25]}, "seebeck_mass_in_electron_masses": {"300 K": [8.3, 8.3, 8.4, 8.7], "600 K": [8.7, 8.7, 8.7, 8.6], "900 K": [8.5, 8.5, 8.5, 8.5]}, "highest_power_factor_over_relaxation_time_1e10_W_per_m_K2_s": {"300 K": 9.6, "600 K": 11, "900 K": 12}, "doping_at_that_power_factor_per_cm3": {"300 K": 1e+21, "600 K": 1e+21, "900 K": 1e+21}, "seebeck_coefficient_at_that_power_factor_microvolt_per_K": {"300 K": 189, "600 K": 270, "900 K": 318}, "gap_of_these_bands_eV": 7.62}, "structure": {"cell": {"a": 8.137, "b": 16.367, "c": 5.32}, "sites": [["P", "16b", 0.0802, 0.0753, 0], ["O", "8a", 0, 0, 0.1431], ["O", "16b", 0.0709, 0.3637, 0.4746], ["O", "16b", 0.0842, 0.3062, 0.0188]], "relaxed_in": "r²SCAN", "starting_structure": "a measured one from the Crystallography Open Database"}, "ground_state": {"method": "r²SCAN", "program": "dft", "energy_above_hull_meV_per_atom": 7, "magnetic_order": "none"}, "notes_on_the_results": {"notes": ["The holes are so heavy that they may hop rather than move in bands, which the calculation assumes.", "The bands are r²SCAN's, corrected by a fit to HSE06's own levels at 47 k-points. Near the edges the fit misses a point that is left out of it by about 2 meV, on average.", "The bands have a gap of 7.62 eV, against a gap of 6.42 eV in r²SCAN with spin–orbit coupling.", "Within 0.3 eV of their top, the valence bands have maxima at Γ (one valley), at the zone-boundary point k = (0, 1, 0) (one valley, 0.08 eV lower), at a point near k = (0, 0, 0.5) (2 valleys, 0.08 eV lower), at a point near k = (0, 0.45, 0) (2 valleys, with one spin, 0.19 eV lower) and further off at other points. Here k is in the reciprocal axes of the conventional cell. Valleys with a barrier of under 15 meV between them count as one. Where the coupling parts the spins, a valley that is named for a point may lie beside it. Where two bands cross, the interpolation can make the crossing look like a valley.", "The sums count the calculated bands' states within 1.2 eV of the band edges, with BoltzTraP2's limit on the Fermi function's argument (fd._FD_XMAX) set to 60. For the second set, our script finds the mean squared velocity at each energy in bins of 0.005 meV, on up to eight randomly shifted k-meshes.", "BoltzTraP2 interpolated the bands from 405 k-points that symmetry leaves distinct, and misses further points near the edges by about 1 meV. The crystal's lattice planes lie up to 8.2 Å apart, so each k-point near a band edge was put on a line of 16 across the zone, at right angles to those planes. As a check, the sums were repeated with lines of half as many, and with a Fourier series that is smoother from one line to the next, each time with other random shifts. That changes the given tables of Seebeck coefficients and conductivities by 4% or less, with a coefficient's size taken as at least 86 μV/K and at most 500.", "The highest power factor is sought among the dopings of 10¹⁷ to 10²¹ per cm³ that give the coefficient the carriers' own sign, and leave the Fermi level within 0.5 eV of the gap. At 300, 600 and 900 K it is still rising at one of those limits.", "The remaining notes are on the crystal's structure and ground state.", "The crystal lies 7 meV per atom above another structure of this formula, a measured one (COD 2003536) in space group Pnma, whose strongest bonds, judged by their lengths, form layers."]}, "run_times": {"this_property": ["r²SCAN+SOC single point with band energies, 6 runs (14 atoms, 48 k-points): from 11 s (bands at 11 k-points) to 2.5 min (bands at 148 k-points) on 16 vCPUs, summing to 6.4 min.", "Gaussian-process model of a hybrid's correction to the bands, 3 runs: 1 to 2 s each on 4 vCPUs (Intel Xeon), summing to 5 s.", "HSE06+SOC single point with band energies, 2 runs (14 atoms, 32 k-points, light settings): 2.3 min (bands at 16 k-points) and 3.2 min (bands at 20 k-points) on 16 vCPUs (AMD EPYC).", "BoltzTraP2, band interpolation and Boltzmann transport, 3 runs (14 atoms, 20 bands): from 31 s to 41 s (both of those: 405 irreducible k-points) on 4 vCPUs (AMD EPYC), summing to 1.8 min.", "BoltzTraP2, band interpolation and search for valleys (14 atoms, 20 bands, 114 irreducible k-points): 4 s on 4 vCPUs (AMD EPYC).", "Together these used 3.3 vCPU-hours."]}}